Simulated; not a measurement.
{"formula": "CdSnO3", "space_group": "Pnma", "property": "refractive index and optical absorption", "method": {"name": "r²SCAN by independent particles, moved to HSE06's gap, without excitons, local fields, phonons or spin–orbit coupling", "program": "dft", "known_error": "In our tests on 54 crystals with direct gaps over 1.2 eV, it missed the refractive index measured below the gap by 3% on average, while Abbe numbers were about a quarter too high, and absorption near the edge was often only half the measured."}, "notes": ["The onsets share the error of HSE06's gap. In our tests on 31 oxides and halides of Zn, Cd, Ga, In, Ge, Sn or Sb, HSE06's gap was nearly always narrower than the measured one, by 0.55 eV on average.", "The remaining notes are on the crystal's structure and ground state.", "A real form can lie above another if it is made at high pressure or temperature. DFT can also misrank two forms, as r²SCAN puts rutile above anatase, and hcp Co above bcc.", "The gap of an oxide of Zn, Cd, In or tetravalent Sn in r²SCAN is often half the real one."], "structure": {"cell": {"a": 5.6, "b": 7.904, "c": 5.476}, "sites": [["Cd", "4c", 0.0462, 0.25, 0.4883], ["Sn", "4a", 0, 0, 0], ["O", "4c", 0.4497, 0.25, 0.6124], ["O", "8d", 0.1976, 0.5602, 0.6942]], "relaxed_in": "r²SCAN", "starting_structure": "a calculated one from the Materials Project"}, "values": {"refractive_index_at_long_wavelengths": 2.04, "electronic_permittivity": 4.17, "refractive_index_at_589_nm": 2.1, "birefringence_at_long_wavelengths": 0.009, "birefringence_at_589_nm": 0.005, "abbe_number": null, "onset_of_direct_absorption_at_1_per_μm_eV": 3.28, "onset_above_band_gap_eV": 0.71, "onset_of_direct_absorption_at_10_per_μm_eV": 3.95, "direct_absorption_at_589_nm_per_μm": 0, "efficiency_of_an_ideal_solar_cell_0.5_μm_thick_by_direct_absorption_percent": 2.5}, "measured": ["The measured optical gap is 3 eV, at an unstated temperature, taken here to be of the form with space group Pnma (quoted by Ozisik et al., Ferroelectrics, 2016).", "A measured optical gap includes the effect of vibrations, which usually narrow it, by as much as 1 eV in the widest gaps. The exciton's binding lowers it too, and only some calculations include that. It can lie above a calculated one where the gap is indirect or forbidden, or where it is read from a Tauc plot, which depends on the kind of transition that is assumed."], "ground_state": {"method": "r²SCAN", "program": "dft", "energy_above_hull_meV_per_atom": 9, "magnetic_order": "none"}, "notes_on_the_results": {"notes": ["Every transition is moved up by 0.95 eV, which makes the least direct gap 2.57 eV, as in HSE06. That is also its band gap.", "The transition across r²SCAN's least direct gap, at Γ, is forbidden or nearly so: its Kane energy 2|p|²/m is under 0.01 eV. The first transition at that point whose mean Kane energy is 1 eV or more lies 0.70 eV higher.", "Direct absorption that is under 1 per μm, but can still matter in a thick piece, begins at the least direct gap of 2.57 eV.", "Some polarisation reaches 1 per μm at 3.26 eV, and at 3.44 eV all of them do, a spread of 0.19 eV. By axis, it is first reached at 3.39 eV along a, 3.26 eV along b and 3.44 eV along c.", "Up to 10 eV, the mean ε₂, smoothed by 0.1 eV, has a peak of 3.8 at 7.9 eV.", "The mean index rises by 0.0521 from 656 to 486 nm, for an Abbe number of 21.2, which doesn't count, since the crystal absorbs at or near those wavelengths.", "Sunlight (AM1.5G) offers 5.4 mA/cm² above the band gap of 2.57 eV, of which a film 500 nm thick on a mirror, with no reflection at its front, absorbs 1.2. With only the radiative loss of a perfect absorber with that gap, a film's efficiency would be 2.5%.", "The remaining notes are on the crystal's structure and ground state.", "Another structure of this formula, one from the Materials Project in space group R-3, lies 8 meV per atom below the crystal."]}, "run_times": {"this_property": ["HSE06 single point with band energies (20 atoms, 54 k-points, bands at 6 k-points): 41 s on 16 vCPUs (AMD EPYC).", "r²SCAN single point with independent-particle optics (20 atoms, 72 k-points, 36-point k-mesh for the optics, 159 bands, k·p interpolation between the k-points): 85 s on 4 vCPUs (AMD EPYC).", "r²SCAN single point with independent-particle optics (20 atoms, 72 k-points, 1 k-point for the optics, 28 empty bands): 20 s on 4 vCPUs (AMD EPYC).", "Together these used 18 vCPU-minutes."]}}